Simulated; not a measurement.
{"material": "In₀.₀₆₂₅Al₀.₀₆₂₅Ga₀.₈₇₅N/In₀.₁₈₇₅Al₀.₄₃₇₅Ga₀.₃₇₅N on Mg₀.₀₆₂₅Zn₀.₉₃₇₅O(0001)", "family": "junctions of wurtzite nitrides and oxides", "design": {"substrate": "Mg0.0625Zn0.9375O", "face": "0001", "first": "In0.0625Al0.0625Ga0.875N", "second": "In0.1875Al0.4375Ga0.375N"}, "junction": "In₀.₀₆₂₅Al₀.₀₆₂₅Ga₀.₈₇₅N/In₀.₁₈₇₅Al₀.₄₃₇₅Ga₀.₃₇₅N on Mg₀.₀₆₂₅Zn₀.₉₃₇₅O(0001)", "substrate": "Mg0.0625Zn0.9375O", "face": "0001", "method": "VASP. Each layer is strained to the substrate's lattice and relaxed in r²SCAN+rVV10. Its band edges are HSE06's, plus the shift that spin–orbit coupling gives the valence edge in r²SCAN. A superlattice of the two, relaxed in r²SCAN, lines them up. An alloy's conduction edge is the centre of its lowest unfolded valley.", "check_against_measurements": {"summary": "Against ten measured wurtzite junctions, all with GaN or ZnO as one side, changes in the barrier for holes were worse than predicting none. That comes from ScAlN on GaN, which missed a second-hand value (Jin et al., 2020, as quoted by Lonergan et al., 2026) by 0.79 eV. Our DFT code gives the same barrier within 0.01, and the cause is unchecked. Scandium was left out of these rules after that was seen. The other nine missed by 0.07 on average, where their measured barriers average only 0.11 and none is over 0.25, so they miss the bar too. Of four barriers for electrons, two came out at about half the measured value, and one at over twice it. Larger barriers are unchecked, and the gaps weren't scored.", "properties": {"barrier for electrons": {"bar": "missed, with only four measured junctions against the six needed, which were 0.18 eV off on barriers that average 0.33", "least_change_taken_as_resolved": "0.35 eV"}, "barrier for holes": {"bar": "missed, with an error in a change of 0.25 eV, or 0.09 without one junction with scandium, where predicting no change has 0.17 and the bar is half of that", "least_change_taken_as_resolved": "0.35 eV"}}, "failed": {"barrier for holes, counting one junction with scandium, which was then left out of the family": "an error in a change of 0.25 eV, against a bar of 0.09 and 0.17 for predicting no change"}}, "limits": "The atoms are at rest and the interfaces abrupt. Each layer is taken as coherent and uniform, whether or not it could be grown so. This method's gaps are mostly too small, by up to about 0.3 eV in cubic III–V compounds, 0.5 in cubic II–VI ones and 0.9 in ZnO, so it can close a narrow gap that is really open. On this polar face the layers' polarisation gives them fields. The barriers are the steps at the interfaces, without those. An alloy's small cell can split its top valence bands without any strain, which lifts its valence edge. The small cell also mixes the valleys, so the conduction edge can lie 0.3 eV above the cell's lowest level, and is then uncertain by about 0.1. The line-up is the mean over two cuts of the alloy's cell, of which the first is shown.", "definition": "A barrier is the step in energy that a carrier meets in passing from the first layer into the second, as the mean of the superlattice's two interfaces. For electrons it is the second layer's conduction edge less the first's, and for holes the first layer's valence edge less the second's.", "barriers_eV": {"HSE06": {"electrons": 0.119, "holes": 0.093}, "HSE06 with spin–orbit coupling": {"electrons": 0.119, "holes": 0.097}}, "alignment_as_calculated": "of type I, with both carriers in the first layer, though its smaller barrier is near enough to zero for the method's error to change the type", "fields_along_0001_in_the_superlattices_layers_MV_per_cm": [-0.7, 1.2], "first_layer": {"material": "In0.0625Al0.0625Ga0.875N", "cell": "one special quasirandom structure of 32 atoms", "unstrained_a_by_Vegards_law_A": 3.199, "mean_strain_in_plane_percent": 0.94, "strain_along_growth_axis_percent": -0.38, "mean_tensile_stress_in_plane_GPa": 4.0, "mean_bond_lengths_A": {"Al–N": 1.911, "Ga–N": 1.961, "In–N": 2.104}, "band_gap_eV": {"HSE06": 2.997, "HSE06 with spin–orbit coupling": 2.992}, "HSE06_valleys_above_conduction_edge_eV": {"Γ": [0.0], "U": [2.3, 2.29, 2.3], "M": [3.12, 3.14, 3.12], "K": [3.34]}, "r2SCAN_splitting_of_top_two_valence_bands_by_strain_and_the_cells_low_symmetry_eV": 0.007, "structure_before_relaxing": {"cell_A": [[6.458, 0.0, 0.0], [-3.229, 5.593, 0.0], [0.0, 0.0, 10.344]], "symbols": ["In", "N", "Ga", "N", "Ga", "N", "Ga", "N", "Ga", "N", "Al", "N", "Ga", "N", "Ga", "N", "Ga", "N", "Ga", "N", "Ga", "N", "Ga", "N", "Ga", "N", "Ga", "N", "Ga", "N", "Ga", "N"], "positions_A": [[0.0, 1.864, 1.293], [0.0, 1.864, 3.232], [1.614, 0.932, 3.879], [1.614, 0.932, 0.646], [0.0, 1.864, 6.465], [0.0, 1.864, 8.404], [1.614, 0.932, 9.051], [1.614, 0.932, 5.818], [-1.614, 4.661, 1.293], [-1.614, 4.661, 3.232], [0.0, 3.729, 3.879], [0.0, 3.729, 0.646], [-1.614, 4.661, 6.465], [-1.614, 4.661, 8.404], [0.0, 3.729, 9.051], [0.0, 3.729, 5.818], [3.229, 1.864, 1.293], [3.229, 1.864, 3.232], [4.844, 0.932, 3.879], [4.844, 0.932, 0.646], [3.229, 1.864, 6.465], [3.229, 1.864, 8.404], [4.844, 0.932, 9.051], [4.844, 0.932, 5.818], [1.614, 4.661, 1.293], [1.614, 4.661, 3.232], [3.229, 3.729, 3.879], [3.229, 3.729, 0.646], [1.614, 4.661, 6.465], [1.614, 4.661, 8.404], [3.229, 3.729, 9.051], [3.229, 3.729, 5.818]]}, "structure_after_relaxing": {"cell_A": [[6.458, 0.0, 0.0], [-3.229, 5.593, 0.0], [0.0, 0.0, 10.363]], "symbols": ["In", "N", "Ga", "N", "Ga", "N", "Ga", "N", "Ga", "N", "Al", "N", "Ga", "N", "Ga", "N", "Ga", "N", "Ga", "N", "Ga", "N", "Ga", "N", "Ga", "N", "Ga", "N", "Ga", "N", "Ga", "N"], "positions_A": [[-0.0, 1.865, 1.299], [0.0, 1.905, 3.428], [1.628, 0.923, 3.914], [1.709, 0.873, 0.602], [0.0, 1.874, 6.458], [0.0, 1.867, 8.432], [1.63, 0.922, 9.022], [1.621, 0.93, 5.864], [-1.601, 4.664, 1.288], [-1.574, 4.64, 3.268], [0.0, 3.74, 3.915], [0.0, 3.84, 0.596], [-1.616, 4.655, 6.459], [-1.623, 4.654, 8.408], [-0.0, 3.748, 9.023], [-0.0, 3.741, 5.811], [3.229, 1.852, 1.277], [3.229, 1.86, 3.246], [4.83, 0.923, 3.914], [4.749, 0.873, 0.602], [3.229, 1.874, 6.468], [3.229, 1.877, 8.417], [4.828, 0.922, 9.022], [4.837, 0.93, 5.864], [1.601, 4.664, 1.288], [1.574, 4.64, 3.268], [3.229, 3.729, 3.866], [3.229, 3.731, 0.67], [1.616, 4.655, 6.459], [1.623, 4.654, 8.408], [3.229, 3.731, 9.059], [3.229, 3.73, 5.824]]}}, "second_layer": {"material": "In0.1875Al0.4375Ga0.375N", "cell": "one special quasirandom structure of 32 atoms", "unstrained_a_by_Vegards_law_A": 3.214, "mean_strain_in_plane_percent": 0.47, "strain_along_growth_axis_percent": -0.11, "mean_tensile_stress_in_plane_GPa": 1.9, "mean_bond_lengths_A": {"Al–N": 1.915, "Ga–N": 1.964, "In–N": 2.107}, "band_gap_eV": {"HSE06": 3.209, "HSE06 with spin–orbit coupling": 3.208}, "HSE06_valleys_above_conduction_edge_eV": {"Γ": [0.0], "U": [2.08, 2.1, 2.1], "M": [2.83, 2.87, 2.89], "K": [2.84]}, "r2SCAN_splitting_of_top_two_valence_bands_by_strain_and_the_cells_low_symmetry_eV": 0.051, "structure_before_relaxing": {"cell_A": [[6.458, 0.0, 0.0], [-3.229, 5.593, 0.0], [0.0, 0.0, 10.349]], "symbols": ["Al", "N", "Ga", "N", "In", "N", "Al", "N", "Al", "N", "Ga", "N", "Al", "N", "Ga", "N", "Al", "N", "In", "N", "Ga", "N", "Al", "N", "In", "N", "Ga", "N", "Al", "N", "Ga", "N"], "positions_A": [[0.0, 1.864, 1.294], [0.0, 1.864, 3.234], [1.614, 0.932, 3.881], [1.614, 0.932, 0.647], [0.0, 1.864, 6.468], [0.0, 1.864, 8.409], [1.614, 0.932, 9.055], [1.614, 0.932, 5.821], [-1.614, 4.661, 1.294], [-1.614, 4.661, 3.234], [0.0, 3.729, 3.881], [0.0, 3.729, 0.647], [-1.614, 4.661, 6.468], [-1.614, 4.661, 8.409], [0.0, 3.729, 9.055], [0.0, 3.729, 5.821], [3.229, 1.864, 1.294], [3.229, 1.864, 3.234], [4.844, 0.932, 3.881], [4.844, 0.932, 0.647], [3.229, 1.864, 6.468], [3.229, 1.864, 8.409], [4.844, 0.932, 9.055], [4.844, 0.932, 5.821], [1.614, 4.661, 1.294], [1.614, 4.661, 3.234], [3.229, 3.729, 3.881], [3.229, 3.729, 0.647], [1.614, 4.661, 6.468], [1.614, 4.661, 8.409], [3.229, 3.729, 9.055], [3.229, 3.729, 5.821]]}, "structure_after_relaxing": {"cell_A": [[6.458, 0.0, 0.0], [-3.229, 5.593, 0.0], [0.0, 0.0, 10.367]], "symbols": ["Al", "N", "Ga", "N", "In", "N", "Al", "N", "Al", "N", "Ga", "N", "Al", "N", "Ga", "N", "Al", "N", "In", "N", "Ga", "N", "Al", "N", "In", "N", "Ga", "N", "Al", "N", "Ga", "N"], "positions_A": [[-0.002, 1.875, 1.208], [0.093, 1.931, 3.126], [1.629, 0.937, 3.795], [1.622, 0.912, 0.664], [0.045, 1.862, 6.525], [0.011, 1.813, 8.647], [1.62, 0.912, 9.121], [1.72, 0.834, 5.759], [-1.62, 4.648, 1.262], [-1.625, 4.651, 3.181], [-0.012, 3.735, 3.878], [-0.14, 3.673, 0.639], [-1.6, 4.672, 6.461], [-1.614, 4.722, 8.375], [-0.032, 3.74, 9.073], [-0.004, 3.863, 5.853], [3.226, 1.881, 1.215], [3.134, 1.945, 3.108], [4.828, 0.971, 3.882], [4.831, 1.069, 0.613], [3.208, 1.847, 6.527], [3.204, 1.814, 8.495], [4.828, 0.94, 9.083], [4.753, 0.844, 5.994], [1.626, 4.641, 1.248], [1.626, 4.553, 3.351], [3.241, 3.715, 3.916], [3.372, 3.662, 0.597], [1.601, 4.652, 6.513], [1.607, 4.69, 8.448], [3.253, 3.726, 9.024], [3.236, 3.756, 5.919]]}}, "superlattice_before_relaxing": {"cell_A": [[6.458, 0.0, 0.0], [-3.229, 5.593, 0.0], [0.0, 0.0, 31.094]], "symbols": ["In", "N", "Ga", "N", "Ga", "N", "Ga", "N", "Ga", "N", "Al", "N", "Ga", "N", "Ga", "N", "Ga", "N", "Ga", "N", "Ga", "N", "Ga", "N", "Ga", "N", "Ga", "N", "Ga", "N", "Ga", "N", "In", "N", "Ga", "N", "Ga", "N", "Al", "N", "Ga", "N", "Ga", "N", "Ga", "N", "Ga", "N", "Al", "N", "Ga", "N", "In", "N", "Al", "N", "Al", "N", "Ga", "N", "Al", "N", "Ga", "N", "Al", "N", "In", "N", "Ga", "N", "Al", "N", "In", "N", "Ga", "N", "Al", "N", "Ga", "N", "Al", "N", "Ga", "N", "Al", "N", "Ga", "N", "Al", "N", "In", "N", "In", "N", "Ga", "N"], "positions_A": [[-0.0, 1.865, 1.299], [0.0, 1.905, 3.428], [1.628, 0.923, 3.914], [1.709, 0.873, 0.602], [0.0, 1.874, 6.458], [0.0, 1.867, 8.432], [1.63, 0.922, 9.022], [1.621, 0.93, 5.864], [-1.601, 4.664, 1.288], [-1.574, 4.64, 3.268], [0.0, 3.74, 3.915], [0.0, 3.84, 0.596], [-1.616, 4.655, 6.459], [-1.623, 4.654, 8.408], [-0.0, 3.748, 9.023], [0.0, 3.741, 5.811], [3.229, 1.852, 1.277], [3.229, 1.86, 3.246], [4.83, 0.923, 3.914], [4.749, 0.873, 0.602], [3.229, 1.874, 6.468], [3.229, 1.877, 8.417], [4.828, 0.922, 9.022], [4.837, 0.93, 5.864], [1.601, 4.664, 1.288], [1.574, 4.64, 3.268], [3.229, 3.729, 3.866], [3.229, 3.731, 0.67], [1.616, 4.655, 6.459], [1.623, 4.654, 8.408], [3.229, 3.731, 9.059], [3.229, 3.73, 5.824], [-0.0, 1.865, 11.662], [0.0, 1.905, 13.79], [1.628, 0.923, 14.276], [1.709, 0.873, 10.965], [-1.601, 4.664, 11.65], [-1.574, 4.64, 13.631], [0.0, 3.74, 14.277], [0.0, 3.84, 10.959], [3.229, 1.852, 11.64], [3.229, 1.86, 13.609], [4.83, 0.923, 14.276], [4.749, 0.873, 10.965], [1.601, 4.664, 11.65], [1.574, 4.64, 13.631], [3.229, 3.729, 14.228], [3.229, 3.731, 11.033], [-0.002, 1.875, 16.752], [0.093, 1.931, 18.67], [1.629, 0.937, 19.339], [1.622, 0.912, 16.207], [0.045, 1.862, 22.069], [0.011, 1.813, 24.19], [1.62, 0.912, 24.665], [1.72, 0.834, 21.302], [-1.62, 4.648, 16.806], [-1.625, 4.651, 18.725], [-0.012, 3.735, 19.422], [-0.14, 3.673, 16.183], [-1.6, 4.672, 22.005], [-1.614, 4.722, 23.919], [-0.032, 3.74, 24.616], [-0.004, 3.863, 21.397], [3.226, 1.881, 16.759], [3.134, 1.945, 18.652], [4.828, 0.971, 19.426], [4.831, 1.069, 16.157], [3.208, 1.847, 22.071], [3.204, 1.814, 24.039], [4.828, 0.94, 24.627], [4.753, 0.844, 21.538], [1.626, 4.641, 16.792], [1.626, 4.553, 18.895], [3.241, 3.715, 19.46], [3.372, 3.662, 16.141], [1.601, 4.652, 22.057], [1.607, 4.69, 23.991], [3.253, 3.726, 24.568], [3.236, 3.756, 21.463], [-0.002, 1.875, 27.119], [0.093, 1.931, 29.037], [1.629, 0.937, 29.706], [1.622, 0.912, 26.574], [-1.62, 4.648, 27.173], [-1.625, 4.651, 29.092], [-0.012, 3.735, 29.789], [-0.14, 3.673, 26.55], [3.226, 1.881, 27.126], [3.134, 1.945, 29.019], [4.828, 0.971, 29.793], [4.831, 1.069, 26.524], [1.626, 4.641, 27.159], [1.626, 4.553, 29.262], [3.241, 3.715, 29.827], [3.372, 3.662, 26.508]]}, "superlattice_after_relaxing": {"cell_A": [[6.458, 0.0, 0.0], [-3.229, 5.593, 0.0], [0.0, 0.0, 31.094]], "symbols": ["In", "N", "Ga", "N", "Ga", "N", "Ga", "N", "Ga", "N", "Al", "N", "Ga", "N", "Ga", "N", "Ga", "N", "Ga", "N", "Ga", "N", "Ga", "N", "Ga", "N", "Ga", "N", "Ga", "N", "Ga", "N", "In", "N", "Ga", "N", "Ga", "N", "Al", "N", "Ga", "N", "Ga", "N", "Ga", "N", "Ga", "N", "Al", "N", "Ga", "N", "In", "N", "Al", "N", "Al", "N", "Ga", "N", "Al", "N", "Ga", "N", "Al", "N", "In", "N", "Ga", "N", "Al", "N", "In", "N", "Ga", "N", "Al", "N", "Ga", "N", "Al", "N", "Ga", "N", "Al", "N", "Ga", "N", "Al", "N", "In", "N", "In", "N", "Ga", "N"], "positions_A": [[0.034, 1.863, 1.345], [-0.007, 1.899, 3.465], [1.612, 0.913, 3.946], [1.712, 0.867, 0.557], [-0.013, 1.87, 6.465], [-0.007, 1.866, 8.439], [1.626, 0.921, 9.016], [1.611, 0.923, 5.891], [-1.607, 4.659, 1.284], [-1.585, 4.637, 3.275], [-0.013, 3.734, 3.936], [-0.018, 3.818, 0.589], [-1.625, 4.649, 6.475], [-1.627, 4.649, 8.421], [-0.001, 3.747, 9.029], [-0.011, 3.739, 5.828], [3.205, 1.848, 1.324], [3.2, 1.855, 3.284], [4.815, 0.911, 3.912], [4.749, 0.874, 0.78], [3.223, 1.87, 6.474], [3.227, 1.876, 8.423], [4.824, 0.918, 9.027], [4.826, 0.924, 5.868], [1.593, 4.631, 1.304], [1.56, 4.617, 3.288], [3.218, 3.725, 3.884], [3.234, 3.71, 0.673], [1.608, 4.653, 6.466], [1.619, 4.652, 8.414], [3.223, 3.729, 9.064], [3.222, 3.727, 5.84], [0.006, 1.862, 11.651], [0.017, 1.903, 13.776], [1.636, 0.921, 14.285], [1.712, 0.875, 10.953], [-1.599, 4.669, 11.636], [-1.567, 4.653, 13.603], [-0.019, 3.735, 14.259], [0.006, 3.84, 10.966], [3.228, 1.849, 11.632], [3.229, 1.857, 13.595], [4.839, 0.956, 14.276], [4.75, 0.87, 10.97], [1.602, 4.666, 11.665], [1.58, 4.648, 13.664], [3.261, 3.723, 14.205], [3.227, 3.732, 11.039], [0.011, 1.904, 16.776], [0.104, 1.949, 18.683], [1.636, 0.943, 19.341], [1.629, 0.93, 16.256], [0.049, 1.868, 22.059], [0.013, 1.815, 24.176], [1.622, 0.914, 24.647], [1.724, 0.837, 21.299], [-1.607, 4.65, 16.8], [-1.615, 4.658, 18.72], [-0.004, 3.75, 19.429], [-0.129, 3.682, 16.133], [-1.596, 4.678, 22.001], [-1.612, 4.724, 23.908], [-0.031, 3.741, 24.603], [-0.0, 3.872, 21.395], [3.23, 1.898, 16.791], [3.14, 1.957, 18.671], [4.839, 0.978, 19.422], [4.843, 1.089, 16.227], [3.213, 1.852, 22.062], [3.206, 1.816, 24.023], [4.829, 0.941, 24.609], [4.758, 0.85, 21.531], [1.629, 4.643, 16.792], [1.633, 4.56, 18.893], [3.248, 3.728, 19.463], [3.377, 3.665, 16.145], [1.605, 4.659, 22.052], [1.609, 4.692, 23.979], [3.255, 3.727, 24.554], [3.241, 3.764, 21.459], [-0.002, 1.87, 27.09], [0.091, 1.918, 28.999], [1.625, 0.932, 29.68], [1.623, 0.909, 26.547], [-1.62, 4.649, 27.148], [-1.629, 4.651, 29.061], [-0.017, 3.723, 29.736], [-0.14, 3.671, 26.531], [3.225, 1.876, 27.102], [3.131, 1.933, 28.988], [4.828, 0.965, 29.766], [4.83, 1.068, 26.499], [1.627, 4.641, 27.133], [1.624, 4.549, 29.232], [3.24, 3.707, 29.782], [3.373, 3.658, 26.489]]}, "run_times": ["r²SCAN+rVV10 relaxation of a strained layer in VASP, 2 runs (32 atoms): 1,482 to 1,533 s each on 16 vCPUs (AMD EPYC, Intel Xeon).", "r²SCAN and HSE06 levels of a strained layer in VASP, 2 runs (32 atoms): 2,605 to 3,332 s each on 16 vCPUs (AMD EPYC).", "r²SCAN levels of a strained layer, without and with spin–orbit coupling, in VASP, 2 runs (32 atoms): 1,123 to 1,298 s each on 16 vCPUs (AMD EPYC).", "r²SCAN relaxation of the superlattice in VASP, 2 runs (96 atoms): 1,292 to 2,072 s each on 60 vCPUs (AMD EPYC)."]}